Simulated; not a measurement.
{"layers_of": "H", "formula": "H", "series": "Only the coverage changes.", "face": "Ru(10-15)", "about": "Part of a network of reactions for the thermal atomic layer deposition of Ru on itself. The slab was cut from the crystal at rev-vdW-DF2's lattice (a = 2.711, c = 4.276 Å), and is 7.2 Å thick, with its lowest 50% of atoms held. It has narrow (0001) terraces, between steps of both close-packed sorts. In rev-vdW-DF2's tests of this slab with Cl, CO and an adatom, a finer k-mesh than the energies' moved an energy of adsorption by up to 0.01 eV (0.6%), a wider cell (where the site was the same) by 0.01 eV (0.6%), and more held layers by 0.13 eV (7.0%), where the percentages are of those energies' mean size.", "method": "Plane-wave PAW DFT in our DFT code. rev-vdW-DF2 made the structures and vibrations, from starts that learned potentials proposed, and r²SCAN+rVV10, optB88-vdW and RPBE are single points on those structures. optB88-vdW is close kin to rev-vdW-DF2, so their agreement shows little. RPBE has no dispersion, so it binds large fragments too weakly, to the slab and to each other. A star marks what is adsorbed. Energies are electronic, with no zero-point energy unless they say so. PET-MAD ran with D3 dispersion. The slab is Ru80, with its lowest 40 atoms held, in a cell of 1.35 nm² by 22.5 Å, with a dipole correction. Its k-mesh is 2×2 shifted for structures and 3×3 for energies, which are extrapolated from a Gaussian smearing of 0.2 eV. Each energy had a search for lower electronic states. rev-vdW-DF2's also tested for a magnet, and the other methods have spin only where it found one. Each layer is the lowest that was found with every copy whole and touching the slab, and with no atom of the slab over about 1.8 Å from its site. It has to repeat with the cell, so an order that doesn't fit is missed. Copies may not come within bonding distance, of about 1.25 single bonds, except by metal, Si or B atoms, or as bare P. Nothing here tests a layer against breaking up, or against a compound of the film.", "known_errors": ["Against 9 binding energies of H, O and small molecules on Ru, Rh and Ir, derived from measurements, the mean absolute error was 0.33 eV (29% of the mean size) in rev-vdW-DF2, 0.49 (43%) in r²SCAN+rVV10, 0.33 (29%) in optB88-vdW and 0.29 (25%) in RPBE. In rev-vdW-DF2, all of them were too strong. RPBE's error is mostly that of NH₃ and two alkanes, which it binds too weakly or not at all. In rev-vdW-DF2, 7 differences between them of over 0.2 eV (0.61 on average) were 25% off, and 100% had the right sign. So rev-vdW-DF2 missed our pass mark (0.2 eV and 25%, with differences under 50% off and 85% right in sign). Trends between faces are barely tested. No measured case had a halogen, a precursor or a large ligand, or was on Mo or a compound.", "Against the 7 densest layers seen in vacuum on Ru and Rh, the mean absolute error was 0.10 of a layer (17% of the mean size) in rev-vdW-DF2, 0.14 (23%) in r²SCAN+rVV10, 0.10 (17%) in optB88-vdW and 0.08 (14%) in RPBE. Ours end where one more molecule binds by under 30 kT, partly at assumed temperatures, and Cl's and Br's were 56% and 31% too dense in rev-vdW-DF2, though slow sticking may limit the measured ones. Against 2 measured falls of binding with coverage on Ru, the mean absolute error was 0.18 eV (41% of the mean size) in rev-vdW-DF2, 0.15 (34%) in r²SCAN+rVV10, 0.18 (40%) in optB88-vdW and 0.07 (16%) in RPBE. So rev-vdW-DF2 met our pass mark (20% in the layers, and 0.2 eV and 50% in the falls). No measured case was of a large ligand, or on Mo or a compound.", "For 42 random fragments and faces, a search twice as long from another seed differed by 0.010 eV a copy on average over 216 counts (4% of their mean change with coverage), and 0.24 at worst, where no atom of the slab had moved by over 0.8 Å. Where one had, it was 0.037 eV a copy on average over 69 counts (11% of their mean change with coverage), and 0.23 at worst.", "In 54 random cases with no spin in the narrower cells, VASP's r²SCAN+rVV10 gave the changes in a copy's mean energy with coverage within 0.011 eV of this program's on average (2.4% of their mean size), and 0.05 eV at worst."], "search": "At each count the learned potential PET-MAD began 64 to 96 relaxations, of ordered and random arrangements and of changes to the lowest. Another learned potential also ranked the lowest, with short anneals. DFT relaxed up to 5 of each count, and a lower one may exist.", "reaction": "½ H2(g) → H*", "how_to_read": "A further copy's energy is the mean for those added since the row before. Structures have z from the clean slab's highest atom. Only the last listed copy vibrates, with everything else still, and it needn't be a typical one.", "clean_face_in_rev-vdW-DF2": {"sides_Å": [[12.57, 0.0], [-1.17, 10.78]], "repeats_of_its_smallest_cell": 4, "work_function_eV": 4.87, "highest_atoms_Å": "Ru 11.09 9.38 -2.29; Ru 11.38 6.69 -2.30; Ru 11.67 3.99 -2.30; Ru 11.97 1.30 -2.30; Ru 3.05 8.51 -1.58; Ru 3.34 5.82 -1.58; Ru 3.63 3.12 -1.58; Ru 3.93 0.43 -1.58; Ru 9.04 7.80 -1.49; Ru 9.34 5.10 -1.49; Ru 9.63 2.41 -1.49; Ru 8.75 10.49 -1.49; Ru 0.99 6.92 -0.91; Ru 1.29 4.23 -0.91; Ru 1.58 1.53 -0.91; Ru 0.70 9.62 -0.91; Ru 6.67 8.90 -0.76; Ru 6.97 6.21 -0.76; Ru 7.26 3.52 -0.76; Ru 7.55 0.82 -0.76; Ru 11.30 8.04 -0.15; Ru 11.60 5.35 -0.15; Ru 11.89 2.65 -0.15; Ru 11.01 10.74 -0.15; Ru 4.74 7.33 0.00; Ru 5.03 4.64 0.00; Ru 5.32 1.94 0.00; Ru 4.44 10.03 0.00"}, "layers": [{"copies": 1, "per_nm²": 0.7, "in_rev-vdW-DF2": {"copies_by_their_bonds": {"H to 3 Ru": 1}, "bonds_to_the_slab_Å": {"H–Ru": "1.89 to 1.97"}, "mean_bader_charge_e": -0.27, "work_function_eV": 4.9, "largest_move_of_a_slab_atom_Å": 0.04, "the_last_copy's_wavenumbers_cm-1": "574 886 1121", "structure_Å": "H 6.42 0.70 0.84"}}, {"copies": 4, "per_nm²": 3.0, "mean_of_all_copies_eV": {"rev-vdW-DF2": -0.64, "r²SCAN+rVV10": -0.76, "optB88-vdW": -0.6, "RPBE": -0.52}, "in_rev-vdW-DF2": {"copies_by_their_bonds": {"H to 2 Ru": 2, "H to 3 Ru": 2}, "bonds_to_the_slab_Å": {"H–Ru": "1.81 to 1.98"}, "to_the_nearest_other_copy_Å": "5.31", "mean_bader_charge_e": -0.28, "work_function_eV": 5.12, "largest_move_of_a_slab_atom_Å": 0.04, "the_last_copy_is_bonded": "H to 3 Ru", "the_last_copy's_wavenumbers_cm-1": "560 924 1129", "structure_Å": "H 11.09 6.66 1.05; H 5.82 6.08 0.84; H 11.67 1.27 1.05; H 6.40 0.69 0.84"}}, {"copies": 8, "per_nm²": 5.9, "mean_of_all_copies_eV": {"rev-vdW-DF2": -0.62, "r²SCAN+rVV10": -0.74, "optB88-vdW": -0.57, "RPBE": -0.5}, "in_rev-vdW-DF2": {"copies_by_their_bonds": {"H to 2 Ru": 8}, "bonds_to_the_slab_Å": {"H–Ru": "1.81 to 1.86"}, "to_the_nearest_other_copy_Å": "2.71", "mean_bader_charge_e": -0.25, "work_function_eV": 5.36, "largest_move_of_a_slab_atom_Å": 0.07, "the_last_copy's_wavenumbers_cm-1": "484 939 1192", "structure_Å": "H 11.04 6.65 1.02; H 5.80 6.08 0.87; H 11.62 1.26 1.02; H 6.38 0.69 0.87; H 11.33 3.95 1.02; H 5.51 8.78 0.87; H 10.74 9.34 1.02; H 6.09 3.39 0.87"}}, {"copies": 12, "per_nm²": 8.9, "mean_of_all_copies_eV": {"rev-vdW-DF2": -0.58, "r²SCAN+rVV10": -0.69, "optB88-vdW": -0.52, "RPBE": -0.44}, "in_rev-vdW-DF2": {"copies_by_their_bonds": {"H to 3 Ru": 7, "H to 2 Ru": 5}, "bonds_to_the_slab_Å": {"H–Ru": "1.81 to 2.00"}, "to_the_nearest_other_copy_Å": "2.37 to 2.76", "mean_bader_charge_e": -0.24, "work_function_eV": 5.34, "largest_move_of_a_slab_atom_Å": 0.07, "the_last_copy_is_bonded": "H to 3 Ru", "the_last_copy's_wavenumbers_cm-1": "663 844 1164", "structure_Å": "H 3.88 3.16 0.20; H 11.01 6.66 1.02; H 11.48 1.24 0.95; H 11.17 3.95 0.95; H 5.84 6.08 0.85; H 13.65 2.85 0.43; H 10.75 9.33 1.03; H 8.57 2.31 0.00; H 5.45 8.76 0.87; H 7.69 10.35 0.00; H 6.39 0.70 0.87; H 7.31 -7.37 0.85"}}, {"copies": 16, "per_nm²": 11.8, "mean_of_all_copies_eV": {"rev-vdW-DF2": -0.55, "r²SCAN+rVV10": -0.66, "optB88-vdW": -0.49, "RPBE": -0.41}, "in_rev-vdW-DF2": {"copies_by_their_bonds": {"H to 3 Ru": 12, "H to 2 Ru": 4}, "bonds_to_the_slab_Å": {"H–Ru": "1.80 to 1.95"}, "to_the_nearest_other_copy_Å": "2.38 to 2.78", "mean_bader_charge_e": -0.23, "work_function_eV": 5.32, "largest_move_of_a_slab_atom_Å": 0.09, "the_last_copy_is_bonded": "H to 2 Ru", "the_last_copy's_wavenumbers_cm-1": "418 1020 1302", "structure_Å": "H 8.52 9.13 -0.26; H 5.60 8.79 0.85; H 7.42 13.08 0.00; H 3.61 5.84 0.24; H -2.11 12.03 1.05; H 8.82 6.38 -0.27; H 6.47 0.69 0.84; H 13.35 5.53 0.44; H 3.87 3.15 0.25; H -1.59 6.65 1.01; H 3.30 8.54 0.24; H 5.90 6.09 0.85; H 4.17 0.46 0.25; H 6.18 3.41 0.83; H 10.85 9.36 1.07; H 11.19 3.94 0.97"}}, {"copies": 20, "per_nm²": 14.8, "mean_of_all_copies_eV": {"rev-vdW-DF2": -0.52, "r²SCAN+rVV10": -0.62, "optB88-vdW": -0.47, "RPBE": -0.38}, "in_rev-vdW-DF2": {"copies_by_their_bonds": {"H to 2 Ru": 12, "H to 3 Ru": 8}, "bonds_to_the_slab_Å": {"H–Ru": "1.77 to 1.94"}, "to_the_nearest_other_copy_Å": "2.17 to 2.71", "mean_bader_charge_e": -0.21, "work_function_eV": 5.52, "largest_move_of_a_slab_atom_Å": 0.11, "the_last_copy_is_bonded": "H to 3 Ru", "the_last_copy's_wavenumbers_cm-1": "598 777 1127", "structure_Å": "H 11.13 6.66 1.10; H 10.84 9.35 1.10; H 11.72 1.27 1.10; H 11.42 3.97 1.09; H 9.28 10.55 0.19; H 10.15 2.46 0.19; H 9.86 5.16 0.19; H 9.57 7.85 0.19; H 4.07 8.62 1.15; H 4.94 0.54 1.15; H 4.65 3.23 1.15; H 4.36 5.93 1.15; H 1.08 2.84 0.44; H 0.79 5.54 0.44; H 0.49 8.23 0.44; H 1.37 0.15 0.44; H 7.09 2.13 0.54; H 6.80 4.83 0.54; H 6.51 7.52 0.54; H 6.21 10.22 0.54"}}, {"copies": 24, "per_nm²": 17.7, "mean_of_all_copies_eV": {"rev-vdW-DF2": -0.5, "r²SCAN+rVV10": -0.6, "optB88-vdW": -0.44, "RPBE": -0.35}, "in_rev-vdW-DF2": {"copies_by_their_bonds": {"H to 3 Ru": 12, "H to 2 Ru": 12}, "bonds_to_the_slab_Å": {"H–Ru": "1.77 to 2.01"}, "to_the_nearest_other_copy_Å": "2.16 to 2.57", "mean_bader_charge_e": -0.21, "work_function_eV": 5.49, "largest_move_of_a_slab_atom_Å": 0.11, "the_last_copy_is_bonded": "H to 2 Ru", "the_last_copy's_wavenumbers_cm-1": "489 983 1307", "structure_Å": "H 6.48 7.52 0.57; H 9.82 5.16 0.19; H 3.16 4.43 -0.18; H 9.53 7.85 0.19; H 10.12 2.46 0.19; H 2.87 7.13 -0.18; H 3.46 1.74 -0.18; H 5.17 0.56 1.23; H 4.30 8.65 1.23; H 11.09 6.66 1.09; H 11.38 3.96 1.09; H 6.19 10.21 0.57; H 0.75 5.53 0.45; H 1.04 2.84 0.45; H 11.67 1.27 1.09; H 10.79 9.35 1.09; H 9.24 10.54 0.19; H 2.58 9.82 -0.18; H 1.33 0.15 0.45; H 0.46 8.23 0.45; H 6.77 4.82 0.57; H 7.07 2.13 0.57; H 4.59 5.95 1.23; H 4.88 3.26 1.23"}}, {"copies": 28, "per_nm²": 20.7, "mean_of_all_copies_eV": {"rev-vdW-DF2": -0.44, "r²SCAN+rVV10": -0.54, "optB88-vdW": -0.39, "RPBE": -0.29}, "in_rev-vdW-DF2": {"copies_by_their_bonds": {"H to 2 Ru": 16, "H to 3 Ru": 11, "H to 1 Ru": 1}, "bonds_to_the_slab_Å": {"H–Ru": "1.62 to 1.98"}, "to_the_nearest_other_copy_Å": "1.57 to 2.60", "mean_bader_charge_e": -0.18, "work_function_eV": 5.38, "largest_move_of_a_slab_atom_Å": 0.24, "the_last_copy_is_bonded": "H to 3 Ru", "the_last_copy's_wavenumbers_cm-1": "809 953 1204", "structure_Å": "H 4.18 8.57 1.21; H 4.79 3.28 1.25; H 10.25 2.47 0.21; H 9.60 8.01 0.19; H 5.02 0.59 1.20; H 1.38 0.17 0.46; H 0.83 5.54 0.47; H 3.12 4.43 -0.15; H 2.53 9.81 -0.06; H 0.51 8.22 0.46; H 1.12 2.85 0.47; H 11.69 1.27 1.08; H 11.10 6.66 1.08; H 8.94 3.70 -0.33; H 7.00 2.11 0.60; H 6.44 7.53 0.58; H -1.65 9.36 1.13; H -1.14 3.97 1.10; H 3.41 1.77 -0.14; H 2.84 7.09 -0.14; H 6.72 4.82 0.60; H 6.11 10.20 0.59; H 9.34 10.41 0.19; H 9.96 5.17 0.21; H 4.32 10.01 1.82; H 4.52 5.92 1.25; H 8.67 6.42 -0.35; H 9.24 0.96 -0.35"}}, {"copies": 32, "per_nm²": 23.6, "mean_of_all_copies_eV": {"rev-vdW-DF2": -0.39, "r²SCAN+rVV10": -0.48, "optB88-vdW": -0.33, "RPBE": -0.24}, "in_rev-vdW-DF2": {"copies_by_their_bonds": {"H to 2 Ru": 16, "H to 3 Ru": 12, "H to 1 Ru": 4}, "bonds_to_the_slab_Å": {"H–Ru": "1.61 to 1.97"}, "to_the_nearest_other_copy_Å": "1.46 to 2.58", "mean_bader_charge_e": -0.15, "work_function_eV": 5.14, "largest_move_of_a_slab_atom_Å": 0.26, "the_last_copy_is_bonded": "H to 1 Ru", "the_last_copy's_wavenumbers_cm-1": "350 513 1915", "structure_Å": "H 6.12 10.21 0.59; H 4.19 8.63 1.28; H 9.21 1.01 -0.35; H 8.36 9.09 -0.34; H 5.02 0.47 1.21; H 6.42 7.50 0.60; H 6.94 2.13 0.60; H 9.36 10.57 0.24; H 2.52 9.79 -0.13; H 10.28 2.48 0.21; H 9.69 7.86 0.21; H 3.38 1.69 0.05; H 2.81 7.15 -0.13; H 4.42 6.00 1.21; H 4.72 3.24 1.27; H 8.63 6.37 -0.35; H 8.91 3.70 -0.34; H 11.19 10.75 1.69; H 10.79 9.31 1.06; H 11.68 1.31 1.07; H 6.65 4.80 0.60; H 4.71 4.60 1.81; H 1.41 0.14 0.49; H 0.55 8.24 0.47; H 11.40 3.93 1.07; H 11.07 6.69 1.06; H 9.94 5.16 0.24; H 3.08 4.47 0.06; H 0.82 5.55 0.49; H 1.14 2.85 0.46; H 11.77 5.37 1.69; H 4.99 1.90 1.81"}}], "denser_layers": "The search stopped at our limit of 24 copies a nm². The last rows may lie past any real saturation.", "run_times": ["a search for a fragment's layers with the learned potential PET-MAD (112 atoms): 1,544 s on 16 vCPUs (AMD EPYC).", "anneals by molecular dynamics, and relaxations with a learned potential, and not DFT, 9 runs (81 to 112 atoms): 27 to 105 s each on one shared H100.", "relaxations with a learned potential, and not DFT, 9 runs (81 to 112 atoms): 1 to 2 s each on one shared H100.", "rev-vdW-DF2 relaxation of a slab in our DFT code, 39 runs (80 to 112 atoms): 45 to 258 s each on 16 vCPUs (AMD EPYC).", "rev-vdW-DF2 single point on a slab in our DFT code, with a search for lower electronic states, 11 runs (80 to 112 atoms): 29 to 688 s each on 16 vCPUs (AMD EPYC).", "r²SCAN+rVV10 single point on a slab in our DFT code, with a search for lower electronic states, 10 runs (80 to 112 atoms): 156 to 275 s each on 16 vCPUs (AMD EPYC).", "optB88-vdW single point on a slab in our DFT code, with a search for lower electronic states, 10 runs (80 to 112 atoms): 44 to 112 s each on 16 vCPUs (AMD EPYC).", "RPBE single point on a slab in our DFT code, with a search for lower electronic states, 10 runs (80 to 112 atoms): 37 to 63 s each on 16 vCPUs (AMD EPYC).", "rev-vdW-DF2 force constants of an adsorbate by finite differences in our DFT code, 9 runs (81 to 112 atoms): 106 to 169 s each on 16 vCPUs (AMD EPYC)."]}